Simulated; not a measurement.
{"formula": "LaPtCuGe2", "space_group": "I-4m2", "property": "orbital make-up of the electronic states", "method": {"name": "r²SCAN, with Löwdin's projections of the states", "program": "our DFT code", "known_error": "In our tests on 61 crystals, our DFT code and VASP agreed within 0.05 eV on a centre and 1 point on a share nine times in ten, but another choice of orbitals often changes a share by 10 to 60% of itself, and typically moves a centre by 0.1 eV, or by 0.3 for an early metal's d and 0.7 for a metal's p."}, "notes": ["Our DFT code projects the states on free atoms' orbitals, made orthogonal by Löwdin's method, and our own script averages over energy, so counts and shares are approximate.", "A shell's centre is the mean energy of the middle 80% of its filled states, over all its element's atoms, and its marks are the means around their 10% and 90% points. Its count includes its share of the bonds, so a formally empty shell has one too.", "Energies are from the Fermi level, and states are counted down to −12 eV, or −17 for La 5d, Ge 4s and Ge 4p. A shell may have gaps between its marks, so its centre is a mean and needn't be a level. Weight in a distant band can pull a mark far out, and the centre too.", "Densities of states are of both spins, and are converged to about 5%, except beside narrow peaks and in dips. Those at the Fermi level are averaged over about 0.1 eV, so beside a steep edge they take in its tail.", "The rest of the states lies in shells that aren't named, such as most elements' outer s, or in no orbital, as between the atoms. Most metals' empty p shells aren't projected on, so their neighbours' counts and shares take in part of that weight.", "The d shell of La is wide enough to take in part of the neighbours' states, so its weight in the filled states and at the Fermi level can be too high.", "The f shell of La is empty in the free atom, so its count is mixed in from other states, and its weight in the filled states and at the Fermi level depends much on the projection.", "These states are calculated without spin–orbit coupling, which would split Pt 5d."], "structure": {"cell": {"a": 4.302, "c": 10.22}, "sites": [["La", "2a", 0, 0, 0], ["Pt", "2c", 0, 0.5, 0.25], ["Cu", "2d", 0, 0.5, 0.75], ["Ge", "4e", 0, 0, 0.375]], "relaxed_in": "r²SCAN", "starting_structure": "a calculated one from the Alexandria database"}, "values": {"filled_shells": {"La 5d": {"electrons_per_atom": 2.2, "centre_eV": -2.61, "lower_mark_eV": -8.1, "upper_mark_eV": -0.4}, "La 4f": {"electrons_per_atom": 0.2, "centre_eV": -2.06, "lower_mark_eV": -5.6, "upper_mark_eV": -0.2}, "Pt 5d": {"electrons_per_atom": 9.0, "centre_eV": -3.64, "lower_mark_eV": -5.4, "upper_mark_eV": -1.4}, "Cu 3d": {"electrons_per_atom": 9.7, "centre_eV": -3.17, "lower_mark_eV": -4.1, "upper_mark_eV": -2.2}, "Ge 4s": {"electrons_per_atom": 1.4, "centre_eV": -9.08, "lower_mark_eV": -10.6, "upper_mark_eV": -3.1}, "Ge 4p": {"electrons_per_atom": 3.0, "centre_eV": -3.41, "lower_mark_eV": -6.4, "upper_mark_eV": -0.7}}, "states_at_the_fermi_level_per_eV_per_atom": 0.36, "mean_states_per_eV_per_atom_in_ranges_from_the_fermi_level": {"−1.5 to 0 eV": 0.6, "−0.3 to 0 eV": 0.4, "0 to 0.3 eV": 0.36, "0 to 1.5 eV": 0.28}, "shares_at_the_fermi_level_percent": {"Ge 4p": 31, "La 5d": 29, "Pt 5d": 15, "Cu 3d": 7, "Ge 4s": 5, "La 4f": 5, "the rest": 8}, "states_at_the_fermi_level_per_eV_per_atom_of_its_element": {"La 5d": 0.52, "La 4f": 0.084, "Pt 5d": 0.27, "Cu 3d": 0.13, "Ge 4s": 0.044, "Ge 4p": 0.28}}, "ground_state": {"method": "r²SCAN", "program": "our DFT code", "energy_above_hull_meV_per_atom": 37, "magnetic_order": "none"}, "notes_on_the_results": {"notes": ["Within 1.5 eV of the Fermi level the density of states, per eV and atom and averaged over about 0.1 eV, is highest (0.80) at −0.70 eV. It stays above half of that from −1.93 to −0.18 eV, which reaches beyond those 1.5 eV. Within 1.5 eV of the Fermi level it is lowest (0.16) at +1.00 eV."]}, "run_times": {"this_property": ["Our DFT code, r²SCAN single point with density of states (5 atoms, 9×9×9 k-mesh, 17×17×17 k-mesh for the density of states): 1.8 min on 4 vCPUs (Intel Xeon)."]}}